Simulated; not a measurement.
{"formula": "ZrO2", "space_group": "Pca2_1", "property": "point defect", "of": {"defect": "interstitial Cr"}, "method": {"name": "DD-RSH-CAM supercell at one k-point, with the atoms relaxed from where r²SCAN left them after a search in PBEsol, and corrected for its size", "program": "VASP 6.6.1, with our DFT code for the band gap and the permittivities, and pydefect 0.10.1 for the correction", "known_error": "Only four levels of V to Ni in semiconductors were checked, which were 0.5 eV from measured ones on average and up to 1.2; those tests had no relaxation in the hybrid. This method failed a later check on impurities of many sorts, though it would have passed without the cases in Ge. It missed 6 of 24 measured levels, and we allowed at most a fifth. With each missed one put at a band edge, it was off by 19% of the gap on average, and a guess of mid-gap by 28%. That leaves out 82 more, which it hadn't settled or hadn't been run for. Of the 17 in hosts other than Ge it missed 3, and was off by 14%, against that guess's 25%."}, "notes": ["Charges from +6 to 0 were calculated, in a supercell of 96 atoms whose images lie 10.6 Å apart. There, at one mean-value k-point, away from Γ, VASP relaxed 52 defect structures with PBEsol, and then, with r²SCAN, the best at each charge that the defect held. A relaxation stops, often at its first step in the second functional, once it is predicted to gain under 4 meV more in the first or 8 meV in the second, and that gain is counted. One that runs out of steps may have up to 50 meV left. The size correction (after Kumagai and Oba) uses a static permittivity of 22 to 28 by axis.", "Only its likeliest places were calculated, so a lower one may have been missed.", "The remaining notes are on the crystal's structure and ground state.", "The gap in r²SCAN is typically 20 to 30% too narrow, by our tests."], "caution": "Some of these results are doubtful; see the notes after them.", "values": {"stable_charges": null, "transition_levels": null}, "structure": {"cell": {"a": 5.287, "b": 5.073, "c": 5.098}, "sites": [["Zr", "4a", 0.0306, 0.2336, 0], ["O", "4a", 0.1342, 0.4323, 0.3582], ["O", "4a", 0.2294, 0.9637, 0.7512]], "relaxed_in": "r²SCAN", "starting_structure": "a calculated one from the Materials Project"}, "ground_state": {"method": "r²SCAN", "program": "our DFT code", "energy_above_hull_meV_per_atom": 17, "magnetic_order": "none"}, "notes_on_the_results": {"notes": ["The defect's levels aren't settled, since at a charge of +6 the whole cell rearranged. Started from the same rearrangement, the perfect supercell gains nothing that matters in PBEsol, so the rearrangement is the defect's own, and reaches too far for this cell. The study goes on without counting those runs of the defect, so none of the numbers below is settled.", "VASP then relaxed the perfect cell and eight of the defect's structures in DD-RSH-CAM, on the same lattice. The perfect cell's atoms moved by up to 0.06 Å, which gained 0.17 eV, and the defect's structures were given the same moves beforehand. The valence-band top is the perfect cell's highest level, moved by r²SCAN's step from its k-point to the true top. The gap of 6.44 eV is DD-RSH-CAM's by our DFT code on r²SCAN's structure, plus the 0.04 eV by which relaxing widened it at the cell's k-point. DD-RSH-CAM's share of exact exchange falls from 100% at short range to 20% at long range, which is the inverse of the crystal's electronic permittivity, and is half way between at 0.3 Å. Where a band edge is made of d levels whose shell isn't full, DD-RSH-CAM's gap can be far too wide: by 1 to 3 eV in the monoxides from MnO to NiO (Liu et al., 2020, J. Phys.: Condens. Matter 32, 015502). In our tests it is 0.7 eV too wide in TiO₂, whose shell is empty, and in LiCoO₂, whose cobalt has no moment, it is 6.5 eV where HSE06 gives 4.2.", "Its levels in DD-RSH-CAM aren't settled, since not every run finished soundly.", "Counting from the valence-band top, the study from r²SCAN's energies, in HSE06's gap of 5.5 eV, has (+6/+5) at 0.19 eV; (+5/+4) at 0.64 eV; (+4/+3) at 1.18 eV; (+3/+2) at 3.55 eV; (+2/+1) at 3.71 eV; (+1/0) at 4.28 eV. That puts (+6/+5) 5.31 eV, (+5/+4) 4.86 eV, (+4/+3) 4.31 eV, (+3/+2) 1.95 eV, (+2/+1) 1.79 eV and (+1/0) 1.21 eV below HSE06's conduction-band bottom.", "These further numbers aren't settled. A state at a charge of +6 isn't counted, since the whole cell rearranged before the hybrid's own relaxation. If it is counted, then by DD-RSH-CAM's own states, at +6, +4, +3, +2, +1 and 0, (+6/+4) lies 0.09 eV above the valence-band top, (+4/+3) lies 1.20 eV above the valence-band top, (+3/+2) lies 1.70 eV below the conduction-band bottom and (+2/0) lies 1.40 eV below the conduction-band bottom.", "No functional gave this defect settled charges or levels, so there are none to compare.", "Across a series of dopants between the atoms in this crystal, r²SCAN and HSE06 agree on the trend of the levels that both give as values. Among 10 dopants, 40 pairs of those levels have the same charges and lie at least 5% of the gap apart in some functional, and both put 40 of these pairs in the same order. That leaves out any level that one of them doesn't settle, on which they may agree less. On whether a dopant can turn positive, negative, both or neither anywhere in the gap, they agree for 10 of the 10 whose stable charges both give. DD-RSH-CAM has too few of those levels to be compared.", "The remaining notes are on the crystal's structure and ground state.", "The crystal lies 17 meV per atom above another structure of this formula, a measured one (COD 2300296) in space group P2_1/c."]}, "run_times": {"this_property": ["Our DFT code, r²SCAN DFPT permittivity and Born charges with their ground state (12 atoms, 72 k-points, further k-points of its own for the field's response): 13 s on 16 vCPUs (Intel Xeon).", "Our DFT code, RPA@r²SCAN dielectric matrix at one q-point with its ground state (12 atoms, 4 k-points, 1,227 empty bands, 150 eV screening cutoff): 19 s on 16 vCPUs (AMD EPYC).", "Our DFT code, DD-RSH-CAM single point (12 atoms, 36 k-points): 30 s on 16 vCPUs (Intel Xeon).", "Our DFT code, DD-RSH-CAM's screened stand-in single point with band energies (12 atoms, 36 k-points, bands at 8 k-points): 47 s on 16 vCPUs (Intel Xeon).", "Our DFT code, r²SCAN single point (12 atoms, 72 k-points): 4 s on 4 vCPUs (AMD EPYC).", "Our DFT code, HSE06 single point with band energies (12 atoms, 36 k-points, bands at 8 k-points): 55 s on 16 vCPUs (Intel Xeon).", "Our DFT code, r²SCAN single point with band energies (12 atoms, 128 k-points, bands at 4 k-points): 6 s on 4 vCPUs (AMD EPYC).", "Our DFT code, r²SCAN DFPT Γ-point phonons, permittivity and Born charges with their ground state (12 atoms, 72 k-points, further k-points of its own for the field's response): 13 s on 16 vCPUs (AMD EPYC).", "pydefect, finite-size charge corrections, 63 runs: 1 to 4 s each on 4 vCPUs (AMD EPYC), summing to 2.7 min.", "Its runs, timed or not, include those on the perfect crystal, and the semilocal search for the defect's structures."]}}